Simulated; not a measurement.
{"formula": "Ti6MoAl", "space_group": "R-3m", "property": "Bader charges", "method": {"name": "r²SCAN, with Bader's analysis of the density", "program": "our DFT code", "known_error": "In our tests on over 100 crystals, our DFT code's and VASP's mean charges of an element differed by 0.01 e in the median, and by about 0.3 e at most, in perchlorates, where our DFT code's match a calculation with all the electrons."}, "notes": ["Sites are numbered by element in the order of the structure's list, and are given only where an element's atoms differ by 0.05 e or more.", "A Bader charge is not an oxidation state: in a salt it's usually smaller, and in an alloy it also counts how the atoms share the space.", "Our own script averages the atoms' charges, and gives any maximum of the density on a bond between two like atoms of a non-metal or metalloid to those atoms.", "Electrons between the atoms, as in an electride, count as an atom's unless the density has a maximum there.", "The remaining notes are on the crystal's structure and ground state.", "r²SCAN can give a metal moments that are too large, or that the real one lacks, and can choose the wrong order."], "structure": {"cell": {"a": 4.583, "c": 22.28}, "sites": [["Ti", "6c", 0, 0, 0.1195], ["Ti", "6c", 0, 0, 0.2466], ["Ti", "6c", 0, 0, 0.369], ["Mo", "3a", 0, 0, 0], ["Al", "3b", 0, 0, 0.5]], "relaxed_in": "r²SCAN", "starting_structure": "a calculated one from the Alexandria database"}, "values": {"mean_charges_e": {"Ti": 0.63, "Mo": -2.35, "Al": -1.41}, "charges_of_unlike_sites_e": {"Ti1": 0.55, "Ti2": 0.47, "Ti3": 0.86}, "mean_basin_volumes_Å3": {"Ti": 13.9, "Mo": 27.7, "Al": 23.9}}, "ground_state": {"method": "r²SCAN", "program": "our DFT code", "energy_above_hull_meV_per_atom": 44, "magnetic_order": "antiferromagnetic"}, "run_times": {"this_property": ["Our DFT code, r²SCAN single point with Bader charges (16 atoms, 432 k-points, spin-polarised): 23 s on 16 vCPUs (AMD EPYC)."]}}